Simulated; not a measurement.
{"formula": "LaOF", "space_group": "R-3m", "property": "dielectric response", "method": {"name": "r²SCAN perturbation theory, at 0 K", "program": "dft", "known_error": "In our tests against measurements, in r²SCAN, electronic permittivities of main-group and closed-shell compounds were typically 4% too high (65 crystals), and static ones under 20 were 4% off (85, mostly measured at room temperature)."}, "notes": ["The indices and the reflectance, at normal incidence, hold well below the gap and above the vibrations, and the polarisability is by Clausius and Mossotti's relation. A single permittivity is a mean over directions, and the single index and the reflectance follow from the mean electronic permittivity. The principal indices are listed lowest first, and the birefringence is their spread.", "Tensors have x along a and y in the plane of a and b, and a Born tensor is that of the atom at its site's listed position, with a row for each direction of the field.", "The listed frequencies are harmonic, at Γ and transverse, with each degenerate set given once. Stability away from Γ wasn't calculated.", "The remaining notes are on the crystal's structure and ground state.", "The gap in r²SCAN is typically 20 to 30% too narrow, by our tests."], "values": {"static_permittivity": 14.0, "electronic_permittivity": 3.41, "ionic_permittivity": 10.6, "refractive_index": 1.85, "principal_refractive_indices": [1.796, 1.871, 1.871], "birefringence": 0.075, "reflectance_below_the_gap": 0.088, "electronic_polarisability_Å3_per_formula_unit": 5.09, "static_permittivity_tensor": [[14.7, 0, 0], [0, 14.7, 0], [0, 0, 12.7]], "electronic_permittivity_tensor": [[3.5, 0, 0], [0, 3.5, 0], [0, 0, 3.23]], "born_charges_e": [{"site": "La", "mean": 3.95, "tensor": [[4.06, 0, 0], [0, 4.06, 0], [0, 0, 3.74]]}, {"site": "O", "mean": -2.44, "tensor": [[-2.67, 0, 0], [0, -2.67, 0], [0, 0, -1.99]]}, {"site": "F", "mean": -1.51, "tensor": [[-1.39, 0, 0], [0, -1.39, 0], [0, 0, -1.75]]}], "infrared_active_frequencies_cm-1": [210, 213, 328, 451], "permittivity_that_each_adds": [5.43, 2.98, 2.01, 0.19], "other_optical_frequencies_cm-1": [101, 184, 255, 296, 372, 393], "highest_polar_longitudinal_frequency_cm-1": 531}, "structure": {"cell": {"a": 4.049, "c": 20.224}, "sites": [["La", "6c", 0, 0, 0.2419], ["O", "6c", 0, 0, 0.1228], ["F", "6c", 0, 0, 0.3706]], "relaxed_in": "r²SCAN", "starting_structure": "a calculated one from the Materials Project"}, "ground_state": {"method": "r²SCAN", "program": "dft", "energy_above_hull_meV_per_atom": 0, "magnetic_order": "none"}, "notes_on_the_results": {"notes": ["Of the 10.6 that the ions add to the mean permittivity, 5.43 comes from the vibration at 210 cm⁻¹ (kinetic energy 76% F and 17% La), 2.98 from that at 213 cm⁻¹ (73% F and 18% La) and 2.01 from that at 328 cm⁻¹ (84% O and 13% F). The polar vibrations' mean frequency, weighted by what each adds and taken over inverse squares, is 226 cm⁻¹.", "The lowest optical vibration's kinetic energy is 96% La, and the highest one's 82% O and 16% F.", "The structure's symmetry forbids piezoelectricity."]}, "run_times": {"this_property": ["r²SCAN DFPT Γ-point phonons, permittivity and Born charges with their ground state (6 atoms, 108 k-points, further k-points of its own for the field's response): 23 s on 4 vCPUs (AMD EPYC)."]}}